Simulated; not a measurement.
{"material": "amorphous SiO₂/largely crystalline HfO₂ with an oxide layer of 75% Ce and 25% Sr", "family": "dipole layers between amorphous silica and largely crystalline hafnia", "design": {"dopant": "Sr", "codopant": "Ce", "share": 75}, "added_cations_1e14_per_cm2": {"Ce": 5.44, "Sr": 1.81}, "method": "Learned potentials made this structure. NEP89 quenched the two films, and PET-MAD relaxed them, and then, with every mass set to 25 u, melted the middle of the stack at 5000 K, held it at 3200 K for 4.5 ps, cooled it to 1400 K in 9 ps and then to 100 K, and relaxed it. r²SCAN at 500 eV (PAW, Γ point, dipole correction) then relaxed it for up to 12 steps, towards 0.12 eV/Å. Atoms tagged 0 stayed where the potentials put them, and those tagged 2 moved as one body. The undoped stacks' and crystalline oxides' values were calculated beforehand in the DFT code, with the same PAW files. A threshold shift is the vacuum step of a blank, which is the same stack with a layer of HfO₂, less this stack's.", "check_against_measurements": "This method missed its check: for six elements, differences between mean shifts were 0.32 V off, where 0.25 was allowed and predicting no change gives 0.44. That supports a large change's direction, and not its size. The other quantities are unchecked. No measured shift was compared for Ce. Measured with Sr alone, in other stacks: the most negative of five caps of unknown dose (Kirsch et al., Applied Physics Letters, 2008), whose shifts were 0.25 to 0.6 V in size (Sivasubramani et al., VLSI Symposium 2007).", "limits": "There is no silicon channel, gate metal or fixed charge, and the layer was put at the interface by hand. The potentials have no explicit long-range electrostatics. PET-MAD's energies favour large dipoles more than r²SCAN's do, so it probably exaggerates differences between layers. The slab's free faces can set its gap. The melt's height is fixed by an assumed volume for each oxide, which the added thickness mostly repeats.", "note": "This is one small glass. Its step scatters from glass to glass by 0.6 to 1.2 V, depending on the layer, so only the mean of many is a prediction. A state's shares are as the DFT code divides it among the atoms, and another division would give other shares.", "zero_of_the_shifts": "The blank only adds HfO₂ to HfO₂, which should shift nothing, yet its vacuum step lies 0.26 ± 0.05 V from that of the stack with no layer, for an unknown cause. So the zero of these shifts is unsure by about that much, and those from the blank were mostly more negative than the measured ones.", "threshold_shift_of_all_cells_V": {"mean": -0.599, "standard_error": 0.063, "cells": 122, "mean_from_the_stack_with_no_layer": -0.347}, "r2SCAN": {"vacuum_step_hafnia_less_silica_eV": -0.37, "slab_gap_eV": 1.646, "highest_filled_state_shares": {"Si": 0.0, "O": 0.95, "Hf": 0.04, "Sr": 0.0, "Ce": 0.01}, "lowest_empty_state_shares": {"Si": 0.0, "O": 0.03, "Hf": 0.0, "Sr": 0.0, "Ce": 0.97}, "threshold_shift_V": -0.878, "largest_force_left_eV_per_angstrom": 0.681, "dopants": {"Ce": {"effective_coordination_number": 5.63, "oxygen_bond_angstrom": 2.254, "share_of_its_oxygens_on_Si": 0.33, "share_of_its_oxygens_on_Hf": 0.7}, "Sr": {"effective_coordination_number": 5.81, "oxygen_bond_angstrom": 2.603, "share_of_its_oxygens_on_Si": 0.38, "share_of_its_oxygens_on_Hf": 0.54}}, "Si_O_Si_bridges": 41, "oxygens_on_one_Si": 14, "O_O_bonds": 0}, "structure_from_the_learned_potentials": {"cell_angstrom": [10.5, 10.5, 29.0], "elements": "Si O O O O O O Si O Si O O Si O Si Si O O O O O O O Si O Si Si Si O Si O O Si O Si O O O Si Si O O O O O O Si Si O O O O O O Si Si O O O O O Si Si O O O O Si O Si O Si Hf O O Hf O O Hf Hf Hf O O Hf O O Hf O O O O O O Hf Hf O O Hf O O O O O O O O Hf O O Hf O O Hf Hf O O Hf O O O O O O Hf O Hf O O O Hf O O O Hf Hf Hf Hf O O O O O Hf Hf O Sr O O O O Ce O Ce Ce Ce Sr Ce O O O O Ce O O O O", "tags": "1110101010101110100110010101011000111110100101100001110011010011010000012111122211122211212122121112111211122212212212112221211112122121212122221111111111111111111111", "positions_angstrom": [[7.051, 3.505, 13.106], [0.73, 6.553, 13.758], [7.475, 4.109, 16.75], [4.388, 4.452, 6.065], [1.552, 2.985, 9.89], [7.135, 4.186, 5.998], [4.953, 7.92, 12.807], [8.097, 5.47, 6.374], [2.975, 6.617, 12.074], [2.338, 1.19, 5.809], [6.549, 1.357, 9.78], [5.652, 2.505, 7.442], [5.723, 6.352, 9.095], [9.482, 5.595, 10.388], [1.576, 3.034, 11.566], [0.326, 8.301, 8.434], [8.852, 7.411, 12.288], [5.387, 7.601, 8.043], [7.51, 8.94, 6.976], [1.075, 10.46, 11.192], [1.612, 7.592, 16.2], [2.685, 3.723, 7.777], [7.8, 0.941, 7.567], [1.44, 6.207, 12.329], [9.202, 10.196, 5.421], [7.83, 2.051, 10.542], [0.176, 9.542, 5.752], [4.02, 7.68, 11.446], [9.549, 5.746, 5.673], [4.025, 7.742, 14.226], [0.738, 7.142, 11.233], [5.148, 8.707, 5.781], [6.307, 1.23, 8.214], [0.181, 9.492, 7.366], [2.289, 10.038, 10.14], [9.9, 9.479, 17.783], [9.636, 8.13, 9.559], [4.666, 6.781, 10.252], [8.25, 5.06, 9.519], [5.132, 10.328, 6.037], [7.312, 2.331, 12.015], [1.743, 5.409, 5.837], [5.978, 4.854, 8.279], [3.459, 9.175, 10.987], [0.517, 6.892, 7.644], [2.895, 0.949, 9.518], [6.414, 5.263, 16.29], [0.481, 6.482, 6.07], [0.49, 7.967, 5.284], [2.345, 2.781, 5.352], [3.814, 0.568, 5.492], [7.106, 6.183, 9.926], [1.686, 8.875, 9.167], [0.26, 2.254, 12.173], [2.765, 4.144, 6.207], [6.256, 7.944, 6.712], [8.104, 3.469, 9.794], [2.342, 4.126, 16.159], [8.501, 5.274, 7.949], [9.275, 7.952, 15.21], [6.557, 0.323, 5.374], [7.849, 10.387, 6.305], [10.237, 0.724, 11.809], [2.859, 2.45, 12.388], [1.267, 0.123, 5.18], [1.442, 4.584, 12.106], [5.297, 0.058, 7.663], [2.272, 2.344, 8.523], [1.971, 1.234, 7.393], [5.749, 4.013, 6.888], [7.004, 6.656, 6.094], [9.652, 7.14, 10.902], [9.965, 2.286, 23.385], [1.903, 0.534, 20.189], [7.178, 0.489, 20.115], [0.772, 5.841, 19.613], [9.915, 0.495, 19.823], [3.567, 4.035, 23.812], [2.125, 7.533, 22.29], [4.716, 5.783, 23.378], [5.998, 5.932, 19.592], [3.912, 2.155, 15.045], [1.843, 7.54, 20.192], [9.963, 5.785, 23.393], [5.965, 5.784, 21.793], [6.007, 0.533, 23.759], [0.496, 2.26, 19.661], [1.986, 4.003, 20.012], [8.816, 7.536, 23.82], [9.672, 2.292, 17.973], [8.819, 0.542, 23.82], [4.671, 9.692, 17.964], [8.816, 4.034, 23.815], [4.714, 9.281, 23.383], [0.642, 9.246, 19.599], [0.715, 9.278, 21.808], [7.278, 6.274, 15.341], [8.457, 3.922, 18.529], [7.788, 5.868, 18.598], [0.758, 4.037, 23.758], [7.14, 3.958, 20.141], [9.965, 7.518, 19.519], [9.982, 4.077, 19.882], [3.243, 9.282, 21.996], [7.053, 7.625, 20.232], [4.733, 8.29, 15.554], [8.956, 6.13, 14.08], [8.494, 2.286, 21.996], [0.759, 0.535, 23.758], [7.38, 7.535, 22.286], [2.11, 9.406, 18.181], [3.567, 7.533, 23.81], [9.966, 9.285, 23.395], [3.091, 3.846, 18.2], [8.493, 9.287, 22.009], [3.239, 5.784, 21.995], [8.461, 0.492, 18.337], [0.722, 2.284, 21.802], [4.464, 2.163, 17.937], [5.536, 6.054, 17.451], [0.713, 5.788, 21.806], [3.246, 2.282, 22.001], [6.008, 4.04, 23.758], [5.719, 2.338, 19.706], [3.568, 0.531, 23.814], [3.238, 0.548, 18.616], [7.309, 9.254, 18.166], [2.314, 5.789, 18.109], [4.68, 7.525, 19.444], [7.381, 0.536, 22.292], [10.016, 4.793, 15.145], [8.492, 5.786, 22.005], [6.007, 7.53, 23.754], [5.893, 9.307, 19.669], [7.378, 4.037, 22.286], [1.058, 5.647, 16.169], [4.714, 2.284, 23.391], [1.927, 2.165, 18.201], [5.968, 2.29, 21.808], [10.259, 5.585, 17.723], [0.757, 7.536, 23.768], [5.968, 9.28, 21.801], [2.129, 4.033, 22.285], [2.13, 0.532, 22.287], [1.484, 0.421, 14.83], [7.457, 9.434, 14.054], [2.786, 8.786, 13.872], [9.672, 10.487, 13.132], [5.502, 3.96, 12.994], [7.436, 2.68, 14.457], [8.734, 7.625, 17.733], [7.116, 2.17, 18.279], [6.157, 1.945, 16.02], [3.672, 7.778, 17.51], [3.718, 4.108, 14.141], [9.828, 2.24, 15.188], [0.696, 8.994, 14.784], [3.541, 6.232, 14.589], [9.087, 1.014, 10.647], [4.703, 4.197, 19.446], [5.488, 0.326, 14.267], [3.511, 0.548, 13.746], [5.298, 4.238, 15.671], [7.936, 0.707, 16.238], [4.62, 0.601, 20.066], [8.069, 4.74, 12.97]]}, "structure_after_r2SCAN": {"cell_angstrom": [10.5, 10.5, 29.0], "elements": "Si O O O O O O Si O Si O O Si O Si Si O O O O O O O Si O Si Si Si O Si O O Si O Si O O O Si Si O O O O O O Si Si O O O O O O Si Si O O O O O Si Si O O O O Si O Si O Si Hf O O Hf O O Hf Hf Hf O O Hf O O Hf O O O O O O Hf Hf O O Hf O O O O O O O O Hf O O Hf O O Hf Hf O O Hf O O O O O O Hf O Hf O O O Hf O O O Hf Hf Hf Hf O O O O O Hf Hf O Sr O O O O Ce O Ce Ce Ce Sr Ce O O O O Ce O O O O", "tags": "1110101010101110100110010101011000111110100101100001110011010011010000012111122211122211212122121112111211122212212212112221211112122121212122221111111111111111111111", "positions_angstrom": [[7.263, 3.818, 12.912], [0.75, 6.698, 13.596], [7.418, 4.534, 16.455], [4.388, 4.452, 6.065], [1.524, 3.023, 9.835], [7.135, 4.186, 5.998], [4.869, 8.049, 12.722], [8.097, 5.47, 6.374], [2.978, 6.655, 11.966], [2.338, 1.19, 5.809], [6.567, 1.376, 9.776], [5.652, 2.505, 7.442], [5.748, 6.345, 9.083], [9.558, 5.695, 10.285], [1.605, 3.165, 11.474], [0.326, 8.301, 8.434], [8.902, 7.603, 12.148], [5.387, 7.601, 8.043], [7.51, 8.94, 6.976], [1.081, 10.548, 11.03], [1.582, 7.98, 16.066], [2.685, 3.723, 7.777], [7.8, 0.941, 7.567], [1.424, 6.328, 12.17], [9.202, 10.196, 5.421], [7.83, 2.11, 10.529], [0.176, 9.542, 5.752], [4.018, 7.739, 11.345], [9.549, 5.746, 5.673], [3.89, 8.04, 14.09], [0.77, 7.261, 11.059], [5.148, 8.707, 5.781], [6.307, 1.23, 8.214], [0.181, 9.492, 7.366], [2.311, 10.076, 10.041], [10.394, 9.936, 17.292], [9.584, 8.226, 9.475], [4.696, 6.777, 10.234], [8.301, 5.086, 9.519], [5.132, 10.328, 6.037], [7.22, 2.538, 11.922], [1.743, 5.409, 5.837], [5.978, 4.854, 8.279], [3.488, 9.216, 10.845], [0.517, 6.892, 7.644], [2.944, 1.008, 9.483], [6.398, 5.7, 15.988], [0.481, 6.482, 6.07], [0.49, 7.967, 5.284], [2.345, 2.781, 5.352], [3.814, 0.568, 5.492], [7.127, 6.179, 9.918], [1.718, 8.89, 9.096], [0.337, 2.343, 12.099], [2.765, 4.144, 6.207], [6.256, 7.944, 6.712], [8.189, 3.489, 9.754], [2.317, 4.321, 15.522], [8.501, 5.274, 7.949], [9.343, 8.102, 15.151], [6.557, 0.323, 5.374], [7.849, 10.387, 6.305], [10.317, 0.803, 11.755], [2.938, 2.671, 12.246], [1.267, 0.123, 5.18], [1.389, 4.703, 11.997], [5.297, 0.058, 7.663], [2.272, 2.344, 8.523], [1.971, 1.234, 7.393], [5.749, 4.013, 6.888], [7.004, 6.656, 6.094], [9.666, 7.244, 10.793], [10.575, 2.722, 22.872], [2.471, 0.967, 19.7], [7.765, 0.89, 19.627], [1.293, 6.179, 19.139], [10.48, 0.952, 19.332], [4.177, 4.471, 23.298], [2.735, 7.97, 21.777], [5.326, 6.219, 22.864], [6.484, 6.362, 19.166], [4.195, 2.532, 14.784], [2.49, 7.953, 19.538], [10.573, 6.221, 22.88], [6.575, 6.22, 21.28], [6.617, 0.969, 23.246], [1.043, 2.729, 19.158], [2.515, 4.446, 19.526], [9.425, 7.972, 23.307], [10.192, 2.727, 17.454], [9.429, 0.978, 23.306], [5.128, 10.026, 17.562], [9.426, 4.47, 23.302], [5.324, 9.717, 22.87], [1.165, 9.738, 19.122], [1.325, 9.715, 21.295], [7.104, 6.538, 14.779], [8.982, 4.388, 17.949], [8.183, 6.255, 18.056], [1.368, 4.473, 23.245], [7.696, 4.388, 19.628], [10.567, 7.978, 19.182], [10.453, 4.459, 19.414], [3.853, 9.718, 21.483], [7.696, 8.067, 19.671], [4.745, 8.599, 15.316], [8.971, 6.401, 13.862], [9.104, 2.722, 21.483], [1.369, 0.971, 23.245], [7.99, 7.972, 21.773], [2.55, 9.948, 17.643], [4.177, 7.969, 23.297], [10.576, 9.721, 22.882], [3.676, 4.247, 17.561], [9.103, 9.724, 21.496], [3.849, 6.22, 21.481], [8.974, 0.928, 17.872], [1.332, 2.72, 21.289], [5.039, 2.53, 17.476], [5.888, 6.741, 17.15], [1.323, 6.224, 21.293], [3.856, 2.718, 21.488], [6.618, 4.476, 23.245], [6.285, 2.792, 19.228], [4.178, 0.968, 23.301], [3.8, 0.989, 18.161], [7.76, 9.692, 17.621], [2.72, 6.073, 17.51], [5.212, 7.987, 19.232], [7.991, 0.972, 21.778], [9.985, 5.116, 15.049], [9.102, 6.223, 21.492], [6.617, 7.966, 23.241], [6.424, 9.736, 19.19], [7.988, 4.473, 21.773], [1.267, 6.012, 15.653], [5.324, 2.72, 22.877], [2.506, 2.61, 17.709], [6.578, 2.726, 21.294], [10.628, 5.949, 17.398], [1.367, 7.972, 23.255], [6.578, 9.716, 21.288], [2.739, 4.469, 21.772], [2.74, 0.968, 21.774], [1.771, 0.886, 14.726], [7.126, 9.32, 14.837], [2.718, 9.122, 13.722], [9.951, 10.6, 13.148], [5.73, 4.307, 13.075], [7.827, 3.114, 14.255], [9.226, 8.011, 17.525], [7.666, 2.567, 17.805], [6.53, 2.279, 15.704], [3.896, 8.138, 17.438], [3.766, 4.413, 13.865], [10.257, 2.656, 14.852], [0.704, 9.51, 14.904], [3.347, 6.577, 14.505], [9.07, 1.067, 10.705], [5.214, 4.625, 18.904], [5.682, 0.612, 14.306], [3.684, 0.819, 13.691], [5.021, 4.804, 15.789], [8.36, 1.059, 15.835], [5.2, 1.04, 19.601], [8.282, 4.99, 12.591]]}, "run_times": ["melt and quench of 2 cells with the learned potential PET-MAD, 64 runs (166 atoms): 2,033 to 5,588 s each on 4 vCPUs (AMD EPYC, Intel Xeon).", "r²SCAN relaxation, 128 runs (166 atoms): 487 to 14,001 s each on 16 vCPUs (AMD EPYC, Intel Xeon).", "HSE06 single point, 4 runs (166 atoms): 531 to 1,068 s each on 16 vCPUs (AMD EPYC, Intel Xeon)."]}